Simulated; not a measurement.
{"step": "Sc(C2H4)Br2* → ScBr2* + C2H4*", "face": "Al₃Sc(111)", "about": "Part of a network of reactions for the thermal atomic layer deposition of Al3Sc on itself. The slab was cut from the crystal at rev-vdW-DF2's lattice (a = 4.094 Å), and is 7.3 Å thick, with its lowest 50% of atoms held and Al and Sc outermost. In rev-vdW-DF2 it had the lowest surface energy of 9 endings of 5 low-index faces that aren't polar, each in its smallest cell, at chemical potentials midway between those of the film's equilibria with its two neighbouring solids. In rev-vdW-DF2's tests of this slab with Cl, CO and an adatom, a finer k-mesh than the energies' moved an energy of adsorption by up to 0.03 eV (2.3%), a wider cell (where the site was the same) by 0.04 eV (2.8%), and more held layers by 0.11 eV (7.6%), where the percentages are of those energies' mean size.", "method": "Plane-wave PAW DFT in our DFT code. rev-vdW-DF2 made the structures and vibrations, from starts that learned potentials proposed, and r²SCAN+rVV10, optB88-vdW and RPBE are single points on those structures. optB88-vdW is close kin to rev-vdW-DF2, so their agreement shows little, and RPBE has no dispersion, so it binds large fragments too weakly. A star marks what is adsorbed. Each fragment is alone in its cell on a clean face, where a film that grows is crowded and rough. Energies are electronic, with no zero-point energy unless they say so. The slab is Al48Sc16, with its lowest 32 atoms held, in a cell of 1.16 nm² by 25 Å, with a dipole correction. Its k-mesh is 2×2 shifted for structures and 3×3 shifted for energies, which are extrapolated from a Gaussian smearing of 0.2 eV. Each energy had a search for lower electronic states. rev-vdW-DF2's also tested for a magnet, and the other methods have spin only where it found one. Wavenumbers are with the slab held still, so by the reduced mass the stretch of a bond to one of its atoms is too low, by up to about half where that atom is much the lighter. Reactants and products are each at their lowest found, and apart, from runs that aren't among those timed here. Atoms count as bonded within 1.22 times the sum of their covalent radii plus 0.1 Å, and hollows of different stacking aren't told apart.", "search": "The learned potential PET-MAD began 32 scans, and refined the lowest, which it also tried at 24 other places. Another learned potential climbed from 32 copies of the lowest tops. DFT tried 3 of the lowest paths, and a lower one may exist. Moves between sites and conformers are taken to be faster than the step. One calculator jumped between all these structures, which is the likely cause of any warning on its trajectory's energy.", "known_errors": ["Against 15 barriers of small molecules on Ru, Rh, Ir and NiAl, derived from measurements (three are those of functionals that match molecular beams, one of them RPBE), the mean absolute error was 0.41 eV (46% of the mean size) in rev-vdW-DF2, 0.50 (55%) in r²SCAN+rVV10, 0.35 (39%) in optB88-vdW and 0.16 (18%) in RPBE. On average rev-vdW-DF2 put the 7 from the gas 0.56 eV (77%) too low, the 5 splittings on the surface 0.29 eV (31%) too low and the 3 recombinations 0.28 eV (22%) too high. In rev-vdW-DF2, 29 differences between them of over 0.2 eV (0.87 on average) were 58% off, and 86% had the right sign. So rev-vdW-DF2 missed our pass mark (0.2 eV and 25%, with differences under 50% off and 85% right in sign). RPBE met it. Trends between faces are barely tested. No measured case had a halogen, a precursor or a large ligand, or was on Mo or a silicide.", "In all 26 whole reactions that were checked against tabulated enthalpies (of metal halides, carbonyls and RuO₄), all four methods put the way from the gaseous precursor to the film too far uphill, by a mean 1.6 to 1.9 eV a molecule (47% to 57% of the mean size). Their spread doesn't show this error, and how it's shared among the steps is unknown.", "A random 162 steps were searched again on PET-MAD alone, about three times as hard and from another seed. In rev-vdW-DF2 its top was over 0.1 eV lower (about 14% of a typical barrier) in 24, and that much higher in 11. Only 10 of the lower ones were converged saddles that lead to the products, and those were at most 0.5 eV lower.", "As a test of the program alone, VASP made r²SCAN+rVV10 single points on the same structures for 1099 steps of smaller fragments without spin. Its barriers differed from our DFT code's by a mean 0.004 eV (0.6% of their mean size), and by at most 0.03."], "outcome": "The top is a saddle that was converged on DFT's forces, with a negative curvature along its mode. DFT relaxations from its two sides gave the structures before and after it. Those could stop at 0.05 eV/Å, so either may be a shelf and no true minimum.", "top_above_the_reactants_eV": {"rev-vdW-DF2": 0.49, "r²SCAN+rVV10": 0.57, "optB88-vdW": 0.46, "RPBE": 0.28, "range": "0.29 eV, 64% of their mean size (0.11 eV without RPBE)"}, "reaction_energy_eV": {"rev-vdW-DF2": 0.03, "r²SCAN+rVV10": -0.03, "optB88-vdW": 0.07, "RPBE": 0.01, "range": "0.10 eV, of values near zero (0.10 eV without RPBE)", "signs": "too near zero to tell"}, "rates": {"about": "By transition-state theory, at kT/h over the highest in free energy of the top and the two sides, with no tunnelling, diffusion or count of equivalent paths. Where two fragments meet, a constant is per site, and is to be multiplied by both coverages. The adsorbate's atoms vibrate harmonically on a rigid slab, with imaginary modes and those under 50 cm⁻¹ raised to that, which understates the entropy of what is loosely bound.", "°C": [200, 300, 400], "forward": {"rev-vdW-DF2_zero_point_change_to_the_top_eV": 0.01, "rev-vdW-DF2_prefactor_over_the_top_at_300_°C_per_s": "1.6e+14", "log10_rate_constant_per_s": {"rev-vdW-DF2": [8.8, 9.8, 10.5], "r²SCAN+rVV10": [7.9, 9.1, 9.9], "optB88-vdW": [9.0, 10.0, 10.7], "RPBE": [11.0, 11.6, 12.1], "range": [3.1, 2.5, 2.2], "range_without_RPBE": [1.1, 0.9, 0.8]}}, "backward": {"rev-vdW-DF2_zero_point_change_to_the_top_eV": 0.0, "rev-vdW-DF2_prefactor_over_the_top_at_300_°C_per_s": "1.7e+14", "log10_rate_constant_per_s": {"rev-vdW-DF2": [9.3, 10.2, 10.9], "r²SCAN+rVV10": [7.8, 9.0, 9.8], "optB88-vdW": [9.9, 10.7, 11.3], "RPBE": [11.3, 11.9, 12.3], "range": [3.5, 2.9, 2.5], "range_without_RPBE": [2.1, 1.7, 1.5]}}}, "in_rev-vdW-DF2": {"apart": {"Sc(C2H4)Br2*": "Sc to 3 Al and 1 Sc; Br to 1 Sc (×2); C to 1 Sc; H to 1 Sc; C to 1 Al and 1 Sc", "ScBr2*": "Sc to 3 Al and 2 Sc; Br to 1 Sc (×2)", "C2H4*": "C to 1 Al and 1 Sc (×2); H to 1 Sc"}, "along_the_path": {"before": {"eV_against_the_top_on_the_structures_mesh": -0.08, "parting_Sc1–C7_Å": 2.67, "bonded": "Sc to 3 Al; Br to 1 Sc (×2)"}, "top": {"eV_against_the_top_on_the_structures_mesh": 0.0, "parting_Sc1–C7_Å": 3.36, "bonded": "Sc to 3 Al; Br to 1 Sc (×2)"}, "after": {"eV_against_the_top_on_the_structures_mesh": -0.02, "parting_Sc1–C7_Å": 3.9, "bonded": "Sc to 3 Al and 2 Sc; Br to 1 Sc (×2); C to 1 Sc (×2)"}}, "at_the_top": {"bonds_to_the_slab_Å": {"Sc1–Al(s)": [2.74, 2.88, 2.88], "Br2–Sc(s)": [2.85], "Br3–Sc(s)": [2.85]}, "own_bonds_Å": {"Sc1–Br2": 2.59, "Sc1–Br3": 2.59, "C4–H5": 1.09, "C4–H6": 1.09, "C4–C7": 1.36, "C7–H8": 1.09, "C7–H9": 1.1}, "bader_charge_e": -0.19, "bader_charges_e": {"Sc1": 1.42, "Br2": -0.7, "Br3": -0.7, "C4": -0.15, "H5": 0.01, "H6": 0.05, "C7": -0.16, "H8": 0.05, "H9": -0.01}, "work_function_eV": {"clean": 4.43, "with_it": 4.24}, "d_band_centre_of_the_bonded_atoms_when_clean_eV": 1.95, "largest_move_of_a_slab_atom_Å": 0.29, "wavenumbers_cm-1": "43i 17 33 36 55 66 79 85 91 125 168 243 254 257 299 784 815 825 897 1176 1283 1432 1548 2994 3017 3090 3112", "structure_Å": "Sc1 0.00 0.00 2.01; Br2 1.98 1.48 2.81; Br3 -0.29 -2.45 2.80; C4 -2.49 2.26 2.72; H5 -1.42 2.39 2.90; H6 -3.07 3.19 2.67; C7 -3.11 1.05 2.72; H8 -4.19 0.96 2.68; H9 -2.58 0.10 2.92; Al(s) -0.24 1.81 -0.21; Al(s) 1.30 -0.75 -0.28; Al(s) -1.69 -0.69 -0.21; Sc(s) 2.63 1.77 0.04; Sc(s) -0.21 -3.15 0.04"}}, "run_times": ["a search for a fragment's poses with the learned potential PET-MAD (73 atoms): 463 s on 16 vCPUs (AMD EPYC).", "a search for a step's saddles with the learned potential PET-MAD (73 atoms): 1,642 s on 16 vCPUs (Intel Xeon).", "rev-vdW-DF2 search for a saddle and its ends in our DFT code, with the learned potential PET-MAD choosing the steps, 2 runs (73 atoms): 790 to 827 s each on 16 vCPUs (Intel Xeon).", "rev-vdW-DF2 relaxation of a slab in our DFT code (64 atoms): 17 s on 16 vCPUs (AMD EPYC).", "rev-vdW-DF2 single point on a slab in our DFT code, with a search for lower electronic states, 3 runs (64 to 73 atoms): 14 to 137 s each on 16 vCPUs (AMD EPYC).", "r²SCAN+rVV10 single point on a slab in our DFT code, with a search for lower electronic states, 2 runs (64 to 73 atoms): 59 to 428 s each on 16 vCPUs (AMD EPYC, Intel Xeon).", "optB88-vdW single point on a slab in our DFT code, with a search for lower electronic states, 2 runs (64 to 73 atoms): 23 to 35 s each on 16 vCPUs (AMD EPYC).", "RPBE single point on a slab in our DFT code, with a search for lower electronic states, 2 runs (64 to 73 atoms): 12 to 96 s each on 16 vCPUs (AMD EPYC, Intel Xeon).", "searches for saddles and their ends with a learned potential, and not DFT (73 atoms): 35 s on one shared H100.", "rev-vdW-DF2 force constants of an adsorbate by finite differences in our DFT code, 2 runs (73 atoms): 229 to 234 s each on 16 vCPUs (AMD EPYC)."]}